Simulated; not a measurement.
{"formula": "BiIn2SbO8", "space_group": "Cmmm", "property": "electronic permittivity and Born charges", "method": {"name": "HSE06 perturbation theory, with the ions held, on the structure from r²SCAN", "program": "dft", "known_error": "In our tests of HSE06 on 19 crystals without moments, the electronic permittivity was typically 2% from the measured one, and at worst 35% too low."}, "notes": ["The indices and the reflectance, at normal incidence, hold well below the gap and above the vibrations, and the polarisability is by Clausius and Mossotti's relation. A single permittivity is a mean over directions, and the single index and the reflectance follow from the mean electronic permittivity. The principal indices are listed lowest first, and the birefringence is their spread.", "Tensors have x along a and y in the plane of a and b, and a Born tensor is that of the atom at its site's listed position, with a row for each direction of the field. An element's sites are numbered in the structure's order.", "The structure's stability wasn't tested in HSE06.", "The values leave out spin–orbit coupling.", "The remaining notes are on the crystal's structure and ground state.", "The gap of an oxide of Zn, Cd, In or tetravalent Sn in r²SCAN is often half the real one."], "caution": "Some of these results are doubtful; see the notes after them.", "values": {"electronic_permittivity": 4.52, "refractive_index": 2.13, "principal_refractive_indices": [1.994, 2.187, 2.194], "birefringence": 0.201, "reflectance_below_the_gap": 0.13, "electronic_polarisability_Å3_per_formula_unit": 19.8, "electronic_permittivity_tensor": [[4.78, 0, 0], [0, 3.98, 0], [0, 0, 4.82]], "born_charges_e": [{"site": "Bi", "mean": 4.77, "tensor": [[4.86, 0, 0], [0, 3.67, 0], [0, 0, 5.79]]}, {"site": "In", "mean": 3.73, "tensor": [[3.74, 0, 0], [0, 3.93, 0], [0, 0, 3.51]]}, {"site": "Sb", "mean": 4.83, "tensor": [[5.0, 0, 0], [0, 3.28, 0], [0, 0, 6.21]]}, {"site": "O1", "mean": -2.11, "tensor": [[-3.06, 0, 0], [0, -1.24, 0], [0, 0, -2.03]]}, {"site": "O2", "mean": -2.16, "tensor": [[-3.03, 0, 0], [0, -1.28, 0], [0, 0, -2.16]]}, {"site": "O3", "mean": -2.13, "tensor": [[-1.29, 0, 0], [0, -2.44, -0.01], [0, 0.1, -2.67]]}]}, "structure": {"cell": {"a": 6.72, "b": 6.997, "c": 6.54}, "sites": [["Bi", "2a", 0, 0, 0], ["In", "4l", 0, 0.5, 0.2563], ["Sb", "2d", 0, 0, 0.5], ["O", "4g", 0.3039, 0, 0], ["O", "4h", 0.2911, 0, 0.5], ["O", "8n", 0, 0.1865, 0.2625]], "relaxed_in": "r²SCAN", "starting_structure": "a calculated one from the Alexandria database"}, "ground_state": {"method": "r²SCAN", "program": "dft", "energy_above_hull_meV_per_atom": 31, "magnetic_order": "none"}, "notes_on_the_results": {"notes": ["Those differ slightly, which adds to the error of any difference between the runs, and can by itself fail a check.", "The field's first k-mesh was too coarse, so HSE06's response is from a finer one.", "Where the gap without exact exchange is narrow or closed, as it is here, HSE06's electronic permittivity can be far off. In our test on PbS, as HSE06 relaxed it, it was 24% too low."]}, "run_times": {"this_property": ["HSE06 single point (12 atoms, 72 k-points): 10 s on 16 vCPUs (AMD EPYC).", "HSE06 DFPT permittivity and Born charges with their ground state (12 atoms, 72 k-points): 2.8 h on 16 vCPUs (AMD EPYC).", "HSE06 DFPT permittivity and Born charges with their ground state (12 atoms, 216 k-points, further k-points of its own for the field's response): 3.4 min on 32 vCPUs (Intel Xeon).", "Together these used 47 vCPU-hours."]}}